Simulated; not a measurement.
{"material": "amorphous Hf₆₀La₃₅Al₅ oxide", "family": "amorphous high-κ oxides", "design": {"base": "Hf", "second": "Al", "second_percent": 5, "third": "La", "third_percent": 35, "fourth": null, "fourth_percent": 0, "nitrogen": 0}, "nominal_atomic_percent": {"Al": 1.79, "Hf": 21.43, "La": 12.5, "O": 64.29}, "method": "One cell of this glass, which learned potentials quenched from the melt and DFT then relaxed. One cell's values scatter about the glass's. Springs kept the hot anions from pairing. So fast a quench leaves more disorder than a real glass has, and the composition may really crystallise or unmix. VASP then calculated the cells in r²SCAN+rVV10 at one k-point, without spin. A cell counts as relaxed if no force is over 0.15 eV/Å. A learned potential proposes how the ions follow a strain or a field, and directions in which it slides are pinned. That can leave one cell's modulus a fifth too high. The moduli are Voigt's averages, an upper bound. Neighbours are counted within 1.32 times the cation's usual distance to its three nearest anions, and their means are over the cations. The mean bond length averages each kind of bond's median. The formation energy is from the elements' crystals and molecules, whose runs had their own cutoff and k-meshes, with no correction. The electrons' responses are plain r²SCAN's. The spectrum is of independent electrons on a finer mesh, with the empty bands raised by HSE06's shift. Tauc's line is fitted where α is 30,000 to 200,000 per cm, and no gap is given where it ends well below the cells' lowest transitions. The index is at 633 nm, from ε∞ in a finite field, with that spectrum's dispersion.", "check_against_measurements": {"summary": "Against measurements on dense films and bulk glasses of oxides and oxynitrides, this method's mean error, and its root-mean-square error in a change, were: density 1% low and 5% (45 cases); Young's modulus 18% low and 21% (29 cases); index 1% high and 3% (34 cases); dielectric constant κ 3% low and 37% (76 cases); Tauc gap 13% low and 23% (31 cases, and 1 with no value). Over amorphous materials of all sorts, they were 1% high and 2% for 50 bond lengths, and 1% high and 13% for 53 coordination numbers. No formation energy or thermal conductivity was compared.", "properties": {"density": {"bar": "met", "least_change_taken_as_resolved": "12%"}, "Young's modulus": {"bar": "missed, with an error in a change of 21% (23% among films), against a bar of 11% and 64% for predicting no change", "least_change_taken_as_resolved": "26%"}, "refractive index": {"bar": "missed, with an error in a change of 4.1% among films, against a bar of 3.5% and 19% for predicting no change", "least_change_taken_as_resolved": "7%"}, "dielectric constant κ": {"bar": "missed, with an error in a change of 37% (45% among films), against a bar of 15% and 90% for predicting no change", "least_change_taken_as_resolved": "57%"}, "Tauc gap": {"bar": "missed, with an error in a change of 23%, against a bar of 9% and 39% for predicting no change", "least_change_taken_as_resolved": "26%"}, "mean bond length": {"bar": "missed, with an error in a change of 2.7% among films, against a bar of 2% and 22% for predicting no change", "least_change_taken_as_resolved": "4%"}, "mean coordination number": {"bar": "missed, with an error in a change of 13% (15% among films), against a bar of 10% and 69% for predicting no change", "least_change_taken_as_resolved": "17%"}}}, "known_limit": "In the comparison with measurements, five of nine films with much La or Zr had a calculated κ of 1.6 to 1.8 times the measured one, though two of LaLuO₃ had a third too little. So a rise in κ that comes from adding either may not be real.", "atoms_in_the_cell": {"Al": 2, "Hf": 21, "La": 12, "O": 63}, "density_g_per_cm3": 7.857, "youngs_modulus_gpa": 110.986, "mean_coordination": 6.314, "mean_bond_length_angstrom": 2.234, "formation_energy_ev_per_atom": -3.718, "bulk_modulus_gpa": 110.812, "shear_modulus_gpa": 41.628, "failures": [], "structure_from_the_learned_potential": {"cubic_cell_side_angstrom": 11.14, "positions_angstrom": {"Al": [[1.126, 4.789, 0.457], [7.023, 3.036, 9.791]], "Hf": [[4.235, 1.585, 8.674], [1.677, 1.407, 10.742], [5.422, 0.834, 5.946], [10.687, 2.623, 2.777], [8.663, 1.636, 7.619], [4.698, 11.032, 0.549], [3.522, 10.034, 3.636], [7.981, 3.512, 4.549], [6.613, 8.727, 2.11], [9.433, 7.885, 10.731], [6.938, 10.524, 9.31], [3.342, 7.425, 0.476], [8.358, 5.581, 7.79], [10.787, 10.463, 9.293], [2.537, 1.689, 3.095], [8.878, 7.291, 4.54], [6.462, 7.264, 9.81], [3.724, 7.004, 4.155], [8.484, 11.037, 4.303], [0.977, 6.657, 8.645], [5.683, 2.315, 3.047]], "La": [[5.198, 4.391, 6.755], [8.256, 0.807, 1.067], [0.694, 6.663, 2.626], [4.424, 4.055, 0.269], [6.151, 8.231, 6.271], [0.64, 9.041, 5.647], [10.971, 3.61, 9.092], [8.27, 5.144, 1.432], [0.567, 4.808, 5.654], [0.528, 10.129, 1.645], [1.634, 1.326, 6.491], [3.158, 9.382, 8.751]], "O": [[6.673, 4.034, 2.961], [4.269, 8.814, 5.039], [9.516, 9.35, 4.851], [3.708, 1.634, 10.863], [4.949, 11.079, 9.57], [8.652, 5.452, 3.811], [2.111, 8.507, 3.725], [1.558, 8.196, 1.136], [5.859, 1.459, 1.265], [2.538, 7.298, 9.704], [7.579, 1.567, 3.351], [6.79, 4.015, 0.052], [8.965, 10.931, 8.325], [8.285, 7.11, 6.384], [6.48, 1.039, 7.671], [0.229, 4.443, 1.93], [0.168, 5.698, 10.421], [1.651, 3.439, 10.674], [3.949, 11.081, 7.071], [10.333, 5.642, 7.653], [8.37, 3.524, 8.69], [3.942, 2.427, 6.799], [4.447, 7.399, 2.341], [5.672, 8.801, 8.571], [1.914, 11.104, 4.416], [5.985, 2.678, 5.141], [0.778, 10.514, 7.582], [10.589, 2.27, 7.278], [9.986, 3.376, 4.462], [8.403, 6.259, 9.793], [7.567, 1.354, 9.949], [4.923, 6.345, 10.735], [6.672, 10.528, 5.314], [4.029, 9.198, 11.031], [9.917, 9.904, 0.043], [9.827, 7.269, 1.488], [2.225, 1.607, 8.744], [7.963, 8.781, 9.587], [10.107, 0.624, 3.067], [10.888, 6.959, 4.788], [10.822, 8.293, 9.262], [1.734, 7.807, 7.179], [1.358, 2.683, 4.304], [1.438, 10.524, 10.438], [3.834, 3.042, 2.441], [10.851, 1.302, 10.027], [6.631, 10.246, 0.173], [1.066, 1.64, 1.639], [2.897, 11.059, 1.855], [4.306, 0.9, 4.082], [2.576, 5.565, 1.025], [8.483, 1.476, 5.698], [8.003, 10.067, 2.555], [7.251, 7.474, 0.662], [7.056, 7.866, 3.843], [5.139, 10.044, 2.384], [4.996, 6.263, 5.468], [7.629, 4.349, 6.323], [6.364, 6.143, 8.107], [2.249, 5.716, 4.314], [1.573, 4.846, 7.795], [5.348, 3.235, 9.119], [9.226, 2.929, 1.489]]}}, "structure_relaxed_by_dft": {"cubic_cell_side_angstrom": 11.104, "positions_angstrom": {"Al": [[1.145, 4.761, 0.478], [7.006, 3.039, 9.741]], "Hf": [[4.196, 1.587, 8.639], [1.663, 1.369, 10.747], [5.384, 0.808, 5.919], [10.658, 2.629, 2.812], [8.621, 1.641, 7.59], [4.689, 11.02, 0.524], [3.509, 9.964, 3.56], [7.943, 3.49, 4.522], [6.589, 8.737, 2.069], [9.378, 7.868, 10.734], [6.922, 10.485, 9.258], [3.34, 7.412, 0.462], [8.338, 5.563, 7.761], [10.747, 10.419, 9.262], [2.507, 1.655, 3.097], [8.856, 7.266, 4.475], [6.435, 7.241, 9.764], [3.732, 6.982, 4.146], [8.45, 10.997, 4.279], [0.954, 6.63, 8.641], [5.645, 2.278, 3.034]], "La": [[5.18, 4.371, 6.721], [8.243, 0.839, 1.042], [0.709, 6.627, 2.62], [4.399, 4.014, 0.273], [6.152, 8.204, 6.245], [0.654, 8.986, 5.618], [10.975, 3.568, 9.066], [8.193, 5.142, 1.441], [0.586, 4.781, 5.661], [0.463, 10.071, 1.686], [1.634, 1.306, 6.475], [3.12, 9.356, 8.706]], "O": [[6.592, 4.02, 2.951], [4.239, 8.802, 5.028], [9.532, 9.31, 4.758], [3.692, 1.633, 10.802], [4.941, 11.054, 9.523], [8.584, 5.419, 3.783], [2.089, 8.439, 3.712], [1.567, 8.186, 1.143], [5.845, 1.494, 1.216], [2.533, 7.272, 9.682], [7.537, 1.552, 3.333], [6.761, 4.011, 0.038], [8.938, 10.893, 8.285], [8.268, 7.071, 6.326], [6.458, 1.029, 7.621], [0.254, 4.414, 1.95], [0.168, 5.679, 10.432], [1.681, 3.411, 10.676], [3.908, 11.058, 7.064], [10.318, 5.641, 7.65], [8.362, 3.528, 8.659], [3.901, 2.417, 6.76], [4.449, 7.49, 2.344], [5.649, 8.775, 8.528], [1.897, 11.038, 4.356], [5.958, 2.643, 5.124], [0.79, 10.445, 7.559], [10.563, 2.239, 7.256], [9.958, 3.399, 4.494], [8.379, 6.24, 9.762], [7.556, 1.362, 9.879], [4.925, 6.317, 10.733], [6.662, 10.476, 5.296], [4.058, 9.165, 10.989], [9.857, 9.89, 0.044], [9.788, 7.341, 1.577], [2.177, 1.616, 8.728], [7.938, 8.744, 9.53], [10.072, 0.635, 3.057], [10.851, 6.89, 4.777], [10.773, 8.263, 9.251], [1.727, 7.745, 7.159], [1.35, 2.663, 4.323], [1.442, 10.469, 10.381], [3.8, 3.001, 2.426], [10.801, 1.289, 10.042], [6.62, 10.21, 0.159], [1.036, 1.628, 1.654], [2.877, 11.024, 1.795], [4.28, 0.86, 4.064], [2.585, 5.559, 1.061], [8.469, 1.466, 5.662], [7.978, 10.068, 2.521], [7.268, 7.476, 0.639], [7.039, 7.869, 3.802], [5.152, 10.087, 2.372], [5.006, 6.253, 5.452], [7.604, 4.305, 6.31], [6.347, 6.125, 8.065], [2.278, 5.68, 4.323], [1.579, 4.807, 7.819], [5.339, 3.228, 9.056], [9.161, 2.966, 1.569]]}}, "run_times": ["melt and quench on the learned potential PET-MAD-S 1.6 (with VASP's single points, to correct its pressure), 6 runs (98 to 101 atoms): 7,305 to 8,779 s each on 4 vCPUs (AMD EPYC).", "r²SCAN+rVV10 relaxation in VASP, 6 runs (98 to 101 atoms): 699 to 2,886 s each on 16 vCPUs (AMD EPYC, Intel Xeon).", "r²SCAN response to a field in VASP, 4 runs (98 to 101 atoms): 1,224 to 3,667 s each on 16 vCPUs (AMD EPYC, Intel Xeon).", "r²SCAN+rVV10 force constants in VASP, 4 runs (98 to 101 atoms): 1,050 to 1,510 s each on 16 vCPUs (AMD EPYC, Intel Xeon).", "r²SCAN+rVV10 elastic constants in VASP, 6 runs (98 to 101 atoms): 1,570 to 4,211 s each on 16 vCPUs (AMD EPYC, Intel Xeon).", "HSE06 levels in VASP, 4 runs (98 to 101 atoms): 353 to 701 s each on 16 vCPUs (AMD EPYC, Intel Xeon).", "r²SCAN optical spectrum in VASP, 4 runs (98 to 101 atoms): 927 to 1,440 s each on 16 vCPUs (AMD EPYC, Intel Xeon)."]}